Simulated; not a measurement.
{"formula": "LuFe2O4", "space_group": "R-3m", "property": "relaxed structure and ground state", "method": {"name": "LAK", "program": "VASP 6.6.1", "in_general": "The crystal is relaxed with density functional theory in VASP, a plane-wave PAW code, using LAK, a meta-GGA functional, with spin. DFT starts from a learned potential's guess (PET-MAD or PET-OMat) where that lies near the starting structure, and from the starting structure too where the guess goes far. A few collinear magnetic orders are tried wherever a moment survives, and the relaxation keeps the starting symmetry unless such an order lowers it. All this is at 0 K, for perfectly ordered crystals, without zero-point energy, spin–orbit coupling, a Hubbard U or long-range dispersion forces. VASP gives the energies, forces and stresses, and our own optimiser moves the atoms and the cell, with the stress corrected for the finite cutoff."}, "caution": "Some of these results are doubtful; see the notes after them.", "structure": {"cell": {"a": 3.455, "c": 25.27}, "sites": [["Lu", "3a", 0, 0, 0], ["Fe", "6c", 0, 0, 0.2129], ["O", "6c", 0, 0, 0.1277], ["O", "6c", 0, 0, 0.2915]], "relaxed_in": "LAK", "starting_structure": "a calculated one from the Materials Project", "before_relaxation": {"space_group": "R-3m", "cell": {"a": 3.471, "c": 25.368}, "sites": [["Lu", "3a", 0, 0, 0], ["Fe", "6c", 0, 0, 0.2143], ["O", "6c", 0, 0, 0.1284], ["O", "6c", 0, 0, 0.293]]}}, "values": {"volume_Å3_per_atom": 12.44, "density_g_per_cm3": 6.69, "formation_energy_eV_per_atom": -2.443, "band_gap_eV": 0.44, "least_direct_gap_eV": 0.51, "magnetic_order": "antiferromagnetic", "net_spin_moment_μB_per_formula_unit": 0.0, "largest_atomic_spin_moment_μB": 3.64}, "notes_on_the_results": {"notes": ["Relaxed LuFe₂O₄: space group R-3m, 7 atoms in the primitive cell, 12.44 Å³ per atom, 6.69 g/cm³", "Neighbours: Lu has 6 O at 2.26 Å [LuO₆ octahedron, angles 80 to 100°]. Fe has 5 O (1 at 1.99, 3 at 2.00 and 1 at 2.15 Å) [FeO₅ trigonal bipyramid]. O1 has 4 Fe (3 at 2.00 and 1 at 2.15 Å). O2 has 1 Fe at 1.99 Å and 3 Lu at 2.26 Å. The shortest Fe–Fe distance is 3.07 Å, Lu–Lu 3.45 Å and Lu–Fe 3.64 Å.", "Formation energy: −2.443 eV per atom, from hcp Lu (space group P6_3/mmc, ferromagnetic in LAK, unlike the real metal), ferromagnetic bcc Fe (space group Im-3m) and O₂ molecules.", "Magnetism: undecided, since the states that were compared may fill their orbitals differently. The results here are for the one that ends lowest, which is antiferromagnetic, with no net moment. Spins are opposed in 1/3 of the Fe–Fe pairs at 3.07 Å and in 2/3 at 3.45 Å. The spins form (110) layers 1.7 Å apart, two up and two down. The moments within atomic spheres, whose radii are about 0.4 of each atom's shortest bond and so grow with it, are Fe ±3.64, O1 ±0.15, O2 ±0.09 μB.", "This is the lowest state found from 11 collinear starts. On the structure relaxed from parallel spins, rougher runs with fewer k-points give the states these energies in meV per Fe, by the share of Fe–Fe pairs that are opposed: this order (1/3 at 3.08 Å, 2/3 at 4.64 Å and 1/3 at 6.38 Å), −32; 1/3 at 3.08 Å, 2/3 at 4.64 Å and 2/3 at 6.38 Å, −30; 1/3 at 3.08 Å, all at 4.64 Å and 2/3 at 6.38 Å, −28; 1/3 at 3.08 Å, all at 4.64 Å and 1/3 at 6.38 Å, −27; parallel, 0; all at 3.08 Å, all at 4.64 Å and all at 6.38 Å, +63. With each relaxed and with the full k-points, this state lies 45 meV per Fe below parallel spins. The list leaves out further states, from −1.8 up. In the list, the states at −28, −27, 0 and +63 are metals.", "This order drops a symmetry axis through the Fe ions, whose partly filled d level can then take a filling of its orbitals that parallel spins may have missed. So its difference from parallel spins may not be a coupling of the spins and isn't counted as one, and the order is in doubt.", "This order strains the crystal by up to 0.9% and shifts atoms by up to 0.08 Å, which is averaged out in the structure above.", "Band gap (LAK): 0.44 eV, indirect. The least direct gap is 0.51 eV. That is in the zone of the magnetic cell, which is 4 times as large as the crystal's primitive cell and folds its bands."], "on_the_method": {"caveats": ["This order drops a symmetry axis through the Fe ions, whose partly filled d level can then take a filling of its orbitals that parallel spins may have missed. So its difference from parallel spins may not be a coupling of the spins and isn't counted as one, and the order is in doubt."]}}, "run_times": {"this_calculation": ["VASP, LAK single point, 7 runs (light settings): from 1.9 min (7 atoms, 200 k-points) to 23 min (14 atoms, 100 k-points, spin-polarised) on 4 vCPUs (AMD EPYC), summing to 53 min.", "VASP, LAK single point, 12 runs (spin-polarised): from 4.2 min (7 atoms, 675 k-points) to 90 min (28 atoms, 128 k-points) on 16 vCPUs, summing to 6.4 h.", "The learned potential PET-OMat, finite-difference Hessian to precondition DFT's relaxation, 6 runs: from 7 s (7 atoms) to 12 s (28 atoms) on 4 vCPUs (Intel Xeon), summing to 60 s.", "VASP, LAK relaxation, 4 runs (spin-polarised): from 17 min (7 atoms, 338 k-points, 5 steps) to 93 min (14 atoms, 135 k-points, 8 steps) on 16 vCPUs, summing to 3.7 h.", "VASP, LAK relaxation, 2 runs (spin-polarised): 1.7 h (14 atoms, 256 k-points, 11 steps) and 1.9 h (28 atoms, 30 k-points, 6 steps) on 32 vCPUs (AMD EPYC).", "VASP, LAK single point with band energies (28 atoms, 128 k-points, bands at 170 k-points, spin-polarised): 2.7 h on 32 vCPUs (AMD EPYC).", "Together these used 369 vCPU-hours."]}}